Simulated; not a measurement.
{"formula": "Zn2In2O5", "space_group": "P6_3/mmc", "property": "Bader charges", "method": {"name": "r²SCAN, with Bader's analysis of the density", "program": "our DFT code", "known_error": "In our tests on over 100 crystals, our DFT code's and VASP's mean charges of an element differed by 0.01 e in the median, and by about 0.3 e at most, in perchlorates, where our DFT code's match a calculation with all the electrons."}, "notes": ["A Bader charge is not an oxidation state: in a salt it's usually smaller, and in an alloy it also counts how the atoms share the space.", "Our own script averages the atoms' charges, and gives any maximum of the density on a bond between two like atoms of a non-metal or metalloid to those atoms.", "The remaining notes are on the crystal's structure and ground state.", "The gap of an oxide of Zn, Cd, In or tetravalent Sn in r²SCAN is often half the real one."], "structure": {"cell": {"a": 3.43, "c": 22.791}, "sites": [["Zn", "4f", "1/3", "2/3", 0.6307], ["In", "2a", 0, 0, 0], ["In", "2c", "1/3", "2/3", 0.25], ["O", "2d", "1/3", "2/3", 0.75], ["O", "4f", "1/3", "2/3", 0.1544], ["O", "4f", "1/3", "2/3", 0.5449]], "relaxed_in": "r²SCAN", "starting_structure": "a calculated one from the Materials Project"}, "values": {"mean_charges_e": {"Zn": 1.29, "In": 1.94, "O": -1.29}, "mean_basin_volumes_Å3": {"Zn": 11.0, "In": 12.5, "O": 13.8}}, "ground_state": {"method": "r²SCAN", "program": "our DFT code", "energy_above_hull_meV_per_atom": 97, "magnetic_order": "none"}, "notes_on_the_results": {"notes": ["The remaining notes are on the crystal's structure and ground state.", "The crystal's relaxation began in space group P6_3mc with 18 atoms in the primitive cell, and ended within 0.03 Å of the higher symmetry of space group P6_3/mmc."]}, "run_times": {"this_property": ["Our DFT code, r²SCAN single point with Bader charges (18 atoms, 242 k-points): 23 s on 4 vCPUs (AMD EPYC)."]}}